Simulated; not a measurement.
{"formula": "Rh5Ge2Si", "space_group": "Pbam", "property": "relaxed structure and formation energy", "method": {"name": "r²SCAN", "program": "dft", "known_error": "On alloys and other crystals with few anions or none in our tests, it missed measured formation enthalpies by 0.05 eV per atom and volumes by 1.5% on average. Its competing phases and elements may have used any of our builds. Put on one zero, their energies agreed within 0.13 meV per atom in nine of ten, but about one magnetic run in fifty ended in another state."}, "notes": ["A learned potential took the relaxation's first steps, and DFT finished it. No distortion of lower symmetry was looked for, except any that an order of spins or orbitals brings, so the crystal may be unstable against one.", "The hull is built from a list of measured and predicted phases of these elements, in the same method. Most of those were relaxed by a learned potential and then loosely by DFT, which in a few left the potential's cell as it was.", "In our tests the cohesive energies of 22 transition metals missed by 0.4 eV per atom on average, and a compound carries its elements' errors in proportion.", "The states at the Fermi level are averaged over about 0.1 eV.", "A label such as Rh1 counts that element's sites, in the structure's order.", "The formation energy is relative to fcc Rh, diamond Ge and diamond Si.", "Our list of phases has no other structure of this formula, so none was compared."], "values": {"formation_energy_eV_per_atom": -0.586, "energy_above_hull_meV_per_atom": 19, "cohesive_energy_eV_per_atom": 5.54, "band_gap_eV": 0.0, "states_at_fermi_level_per_eV_per_atom": 0.58, "unenhanced_sommerfeld_coefficient_mJ_per_K2_per_mol_of_atoms": 1.37, "density_g_per_cm3": 10.34, "volume_Å3_per_atom": 13.81, "magnetic_order": "none", "dimensions_of_bonding": 3, "is_polar": false, "nearest_neighbours_Å": {"Rh–Si": 2.35, "Rh–Ge": 2.41}, "neighbours": {"Rh1": "4 Ge at 2.58 Å, 2 Si at 2.73 Å and 8 Rh (4 at 2.89, 2 at 2.90 and 2 at 3.09 Å)", "Rh2": "1 Si at 2.35 Å, 4 Ge (2 at 2.47 and 2 at 2.75 Å) and 8 Rh at 2.84 to 3.09 Å", "Rh3": "2 Si at 2.41 Å, 3 Ge (1 at 2.41, 1 at 2.52 and 1 at 2.98 Å) and 7 Rh at 2.79 to 2.91 Å", "Ge": "9 Rh at 2.41 to 2.98 Å", "Si": "8 Rh (2 at 2.35, 4 at 2.41 and 2 at 2.73 Å) [cube]"}, "shortest_distances_of_other_pairs_Å": {"Ge–Si": 3.36, "Ge–Ge": 3.36, "Si–Si": 3.92}, "lowest_mixture_of_other_formulas": [{"formula": "Rh2Ge", "space_group": "Pnma", "share_of_atoms": 0.375, "formation_energy_eV_per_atom": -0.468, "structure_is_from": "the Materials Project"}, {"formula": "Rh3Ge2", "space_group": "P-3m1", "share_of_atoms": 0.312, "formation_energy_eV_per_atom": -0.516, "structure_is_by_analogy": true}, {"formula": "Rh3Si2", "space_group": "P-3m1", "share_of_atoms": 0.312, "formation_energy_eV_per_atom": -0.858, "structure_is_from": "the Materials Project"}], "energy_above_that_mixture_meV_per_atom": 19}, "structure": {"cell": {"a": 5.452, "b": 10.336, "c": 3.92}, "sites": [["Rh", "2a", 0, 0, 0], ["Rh", "4g", 0.1527, 0.2877, 0], ["Rh", "4h", 0.1631, 0.6041, 0.5], ["Ge", "4h", 0.0952, 0.8454, 0.5], ["Si", "2c", 0, 0.5, 0]], "relaxed_in": "r²SCAN", "before_relaxation": {"source": "a calculated one from the Alexandria database", "space_group": "Pbam", "cell": {"a": 5.492, "b": 10.379, "c": 3.973}, "sites": [["Rh", "2a", 0, 0, 0], ["Rh", "4g", 0.1499, 0.2862, 0], ["Rh", "4h", 0.1653, 0.6036, 0.5], ["Ge", "4h", 0.1008, 0.847, 0.5], ["Si", "2c", 0, 0.5, 0]]}}, "notes_on_the_results": {"notes": ["The relaxed crystal is itself among the listed phases, one from Alexandria.", "No lower state came from starting with parallel or opposed spins."]}, "run_times": {"relaxation_and_ground_state": ["The learned potential PET-MAD, first guess at the structure, which DFT may not use (16 atoms): 11 s on 4 vCPUs (AMD EPYC).", "r²SCAN single point, 3 runs (16 atoms): from 15 s (140 k-points, light settings) to 25 s (48 k-points, spin-polarised) on 4 vCPUs (AMD EPYC), summing to 58 s.", "r²SCAN single point, 10 runs: from 11 s (16 atoms, 140 k-points, spin-polarised, light settings) to 25 s (32 atoms, 80 k-points, spin-polarised, light settings) on 16 vCPUs (AMD EPYC), summing to 2.5 min.", "r²SCAN relaxation (16 atoms, 180 k-points, 6 steps): 13 s on 16 vCPUs (AMD EPYC).", "r²SCAN single point with band energies (16 atoms, 210 k-points, bands at 202 k-points): 21 s on 16 vCPUs (AMD EPYC).", "Together these used 54 vCPU-minutes."]}}